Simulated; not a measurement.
{"formula": "Ba2Au4Ga3Al", "space_group": "P-4m2", "property": "Mössbauer parameters", "of": {"nucleus": "197Au"}, "method": {"name": "r²SCAN", "program": "dft", "known_error": "Those of linear gold(I) were 11 to 38% too small, and those of square-planar gold(III) up to 1.9 mm/s off, most of all where the measured one is near zero."}, "notes": ["Spin–orbit coupling is left out, which can move the gradients at and beside Au. In our tests it moved some heavy elements' by next to nothing, and Bi's in Bi₂Se₃ by over half.", "The line was fitted to shifts from −1.47 to +2.45 mm/s, so one outside that range may be further off."], "caution": "Some of these results are doubtful; see the notes after them.", "values": {"sites": {"Au1": {"isomer_shift_mm_per_s": null, "quadrupole_splitting_mm_per_s": 1.22, "Vzz_1e21_V_per_m2": 11.5, "asymmetry": 0, "Vzz_axis": "along c"}, "Au2": {"isomer_shift_mm_per_s": null, "quadrupole_splitting_mm_per_s": 1.23, "Vzz_1e21_V_per_m2": 11.6, "asymmetry": 0, "Vzz_axis": "along c"}, "Au3": {"isomer_shift_mm_per_s": null, "quadrupole_splitting_mm_per_s": 0.38, "Vzz_1e21_V_per_m2": 3.48, "asymmetry": 0.35, "Vzz_axis": "along c (towards a neighbouring Ga)"}}}, "structure": {"cell": {"a": 4.637, "c": 10.606}, "sites": [["Ba", "2g", 0, 0.5, 0.2491], ["Au", "1a", 0, 0, 0], ["Au", "1b", 0.5, 0.5, 0], ["Au", "2g", 0, 0.5, 0.6215], ["Ga", "1c", 0.5, 0.5, 0.5], ["Ga", "2g", 0, 0.5, 0.8777], ["Al", "1d", 0, 0, 0.5]], "relaxed_in": "r²SCAN", "starting_structure": "a calculated one from the Alexandria database"}, "ground_state": {"method": "r²SCAN", "program": "dft", "energy_above_hull_meV_per_atom": 31, "magnetic_order": "none"}, "notes_on_the_results": {"notes": ["The parameters are for atoms at rest. Velocities are for the γ ray of 77.3 keV. The splitting has the sign of eQVzz, for the ground level's tabulated quadrupole moment Q of +547 mb (Stone, IAEA, INDC(NDS)-0833, 2021). A site's number counts its element's sites in the structure's order.", "At Au1 the isomer shift comes out as +4.10 mm/s.", "At Au2 the isomer shift comes out as +4.14 mm/s.", "At Au3 the isomer shift comes out as +4.83 mm/s.", "At Au3, a coarser mesh of k-points changes the quadrupole splitting by 0.03 mm/s.", "By Löwdin's projections in the DFT code, Au1's d orbitals hold 9.61 electrons, and dxy + dx²−y² − (dxz + dyz)/2 − dz² is −0.01, with z along the axis of Vzz; Au2's d orbitals hold 9.61 electrons, and dxy + dx²−y² − (dxz + dyz)/2 − dz² is −0.01, with z along the axis of Vzz; Au3's d orbitals hold 9.56 electrons, and dxy + dx²−y² − (dxz + dyz)/2 − dz² is −0.03, with z along the axis of Vzz. These counts move charge from anions to cations, so they compare only between sites with like neighbours, and to about 0.03 electron. A positive imbalance makes Vzz more positive, but uneven p orbitals, which aren't counted, often outweigh it.", "The isomer shift is against a source in Pt, from the density at the nucleus by a straight line that is fitted to the measured shifts of 12 sites. It misses those by nearly a fifth of their range, so the shift isn't given as a value."]}, "run_times": {"this_property": ["r²SCAN single point with electric field gradients (10 atoms, 1,690 k-points): 3.1 min on 4 vCPUs (Intel Xeon).", "r²SCAN single point with electric field gradients on a coarser k-mesh as a check (10 atoms, 784 k-points): 48 s on 4 vCPUs (Intel Xeon).", "r²SCAN single point (10 atoms, 384 k-points): 41 s on 4 vCPUs (AMD EPYC).", "Together these used 19 vCPU-minutes."]}}